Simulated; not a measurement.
{"step": "SiCl2N(C(CH3)(NCH3))(CH3)* → SiClN(C(CH3)(NCH3))(CH3)* + Cl*", "face": "CoSi₂(111)", "about": "Part of a network of reactions for the thermal atomic layer deposition of CoSi2 on itself. The slab was cut from the crystal at rev-vdW-DF2's lattice (a = 5.349 Å), and is 10.7 Å thick, with its lowest 50% of atoms held and Si outermost. In rev-vdW-DF2 it had the lowest surface energy of 18 endings of 9 low-index faces that aren't polar, each in its smallest cell, at chemical potentials midway between those of the film's equilibria with its two neighbouring solids. In rev-vdW-DF2's tests of this slab with Cl, CO and an adatom, a finer k-mesh than the energies' moved an energy of adsorption by up to 0.02 eV (1.6%), a wider cell (where the site was the same) by 0.01 eV (1.2%), and more held layers by 0.09 eV (7.5%), where the percentages are of those energies' mean size.", "method": "Plane-wave PAW DFT in our DFT code. rev-vdW-DF2 made the structures and vibrations, from starts that learned potentials proposed, and r²SCAN+rVV10, optB88-vdW and RPBE are single points on those structures. optB88-vdW is close kin to rev-vdW-DF2, so their agreement shows little, and RPBE has no dispersion, so it binds large fragments too weakly. A star marks what is adsorbed. Each fragment is alone in its cell on a clean face, where a film that grows is crowded and rough. Energies are electronic, with no zero-point energy unless they say so. The slab is Co36Si72, with its lowest 54 atoms held, in a cell of 1.12 nm² by 27.5 Å, with a dipole correction. Its k-mesh is 2×2 shifted for structures and 3×3 shifted for energies, which are extrapolated from a Gaussian smearing of 0.2 eV. Each energy had a search for lower electronic states. rev-vdW-DF2's also tested for a magnet, and the other methods have spin only where it found one. Wavenumbers are with the slab held still, so by the reduced mass the stretch of a bond to one of its atoms is too low, by up to about half where that atom is much the lighter. Reactants and products are each at their lowest found, and apart, from runs that aren't among those timed here. Atoms count as bonded within 1.22 times the sum of their covalent radii plus 0.1 Å, and hollows of different stacking aren't told apart.", "search": "The learned potential PET-MAD began 18 scans and 40 guesses with the bonds half made, and refined the lowest, which it also tried at 24 other places. Another learned potential climbed from 32 copies of the lowest tops. DFT tried 3 of the lowest paths, and a lower one may exist. Moves between sites and conformers are taken to be faster than the step. One calculator jumped between all these structures, which is the likely cause of any warning on its trajectory's energy.", "known_errors": ["Against 15 barriers of small molecules on Ru, Rh, Ir and NiAl, derived from measurements (three are those of functionals that match molecular beams, one of them RPBE), the mean absolute error was 0.41 eV (46% of the mean size) in rev-vdW-DF2, 0.50 (55%) in r²SCAN+rVV10, 0.35 (39%) in optB88-vdW and 0.16 (18%) in RPBE. On average rev-vdW-DF2 put the 7 from the gas 0.56 eV (77%) too low, the 5 splittings on the surface 0.29 eV (31%) too low and the 3 recombinations 0.28 eV (22%) too high. In rev-vdW-DF2, 29 differences between them of over 0.2 eV (0.87 on average) were 58% off, and 86% had the right sign. So rev-vdW-DF2 missed our pass mark (0.2 eV and 25%, with differences under 50% off and 85% right in sign). RPBE met it. Trends between faces are barely tested. No measured case had a halogen, a precursor or a large ligand, or was on Mo or a silicide.", "A random 162 steps were searched again on PET-MAD alone, about three times as hard and from another seed. In rev-vdW-DF2 its top was over 0.1 eV lower (about 14% of a typical barrier) in 24, and that much higher in 11. Only 10 of the lower ones were converged saddles that lead to the products, and those were at most 0.5 eV lower.", "As a test of the program alone, VASP made r²SCAN+rVV10 single points on the same structures for 1099 steps of smaller fragments without spin. Its barriers differed from our DFT code's by a mean 0.004 eV (0.6% of their mean size), and by at most 0.03."], "outcome": "The top is a saddle that was converged on DFT's forces, with a negative curvature along its mode. DFT relaxations from its two sides gave the structures before and after it. Those could stop at 0.05 eV/Å, so either may be a shelf and no true minimum.", "top_above_the_reactants_eV": {"rev-vdW-DF2": 0.62, "r²SCAN+rVV10": 0.65, "optB88-vdW": 0.63, "RPBE": 0.56, "range": "0.09 eV, 15% of their mean size (0.03 eV without RPBE)"}, "reaction_energy_eV": {"rev-vdW-DF2": 0.21, "r²SCAN+rVV10": 0.07, "optB88-vdW": 0.26, "RPBE": 0.09, "range": "0.19 eV, 121% of their mean size (0.19 eV without RPBE)", "signs": "agree"}, "rates": {"about": "By transition-state theory, at kT/h over the highest in free energy of the top and the two sides, with no tunnelling, diffusion or count of equivalent paths. Where two fragments meet, a constant is per site, and is to be multiplied by both coverages. The adsorbate's atoms vibrate harmonically on a rigid slab, with imaginary modes and those under 50 cm⁻¹ raised to that, which understates the entropy of what is loosely bound.", "°C": [200, 300, 400], "forward": {"rev-vdW-DF2_zero_point_change_to_the_top_eV": -0.02, "rev-vdW-DF2_prefactor_over_the_top_at_300_°C_per_s": "7.0e+12", "log10_rate_constant_per_s": {"rev-vdW-DF2": [6.4, 7.6, 8.4], "r²SCAN+rVV10": [6.1, 7.3, 8.1], "optB88-vdW": [6.3, 7.5, 8.3], "RPBE": [7.0, 8.1, 8.8], "range": [0.9, 0.8, 0.7], "range_without_RPBE": [0.3, 0.3, 0.3]}}, "backward": {"rev-vdW-DF2_zero_point_change_to_the_top_eV": -0.01, "rev-vdW-DF2_prefactor_over_the_top_at_300_°C_per_s": "2.9e+12", "log10_rate_constant_per_s": {"rev-vdW-DF2": [8.2, 8.9, 9.5], "r²SCAN+rVV10": [6.4, 7.4, 8.2], "optB88-vdW": [8.6, 9.3, 9.8], "RPBE": [7.5, 8.4, 9.0], "range": [2.2, 1.9, 1.6], "range_without_RPBE": [2.2, 1.9, 1.6]}}}, "in_rev-vdW-DF2": {"apart": {"SiCl2N(C(CH3)(NCH3))(CH3)*": "N to 1 Si; Si to 1 Co and 3 Si", "SiClN(C(CH3)(NCH3))(CH3)*": "N to 1 Si; Si to 1 Co and 2 Si", "Cl*": "Cl to 1 Co and 1 Si"}, "along_the_path": {"before": {"eV_against_the_top_on_the_structures_mesh": -0.62, "parting_Si16–Cl18_Å": 2.13, "bonded": "N to 1 Si; Si to 1 Co and 3 Si"}, "top": {"eV_against_the_top_on_the_structures_mesh": 0.0, "parting_Si16–Cl18_Å": 2.68, "bonded": "N to 1 Si; Si to 1 Co and 2 Si; Cl to 1 Si"}, "after": {"eV_against_the_top_on_the_structures_mesh": -0.42, "parting_Si16–Cl18_Å": 3.79, "bonded": "N to 1 Si; Si to 1 Co and 2 Si; Cl to 1 Co and 1 Si"}}, "at_the_top": {"bonds_to_the_slab_Å": {"N5–Si(s)": [1.9], "Si16–Co(s)": [2.19], "Si16–Si(s)": [2.41, 2.89], "Cl18–Si(s)": [2.34]}, "own_bonds_Å": {"C1–N5": 1.47, "N5–C6": 1.34, "C6–C7": 1.5, "C6–N11": 1.34, "N11–C12": 1.47, "N11–Si16": 1.82, "Si16–Cl17": 2.11, "Si16–Cl18": 2.68}, "bader_charge_e": -0.6, "bader_charges_e": {"C1": 0.31, "N5": -1.36, "C6": 1.03, "C7": 0.01, "N11": -1.42, "C12": 0.32, "Si16": 1.6, "Cl17": -0.74, "Cl18": -0.66}, "work_function_eV": {"clean": 5.15, "with_it": 3.9}, "d_band_centre_of_the_bonded_atoms_when_clean_eV": -1.26, "largest_move_of_a_slab_atom_Å": 0.19, "wavenumbers_cm-1": "120i 50 52 70 91 101 114 129 137 170 178 195 206 242 243 263 272 322 367 413 458 493 525 556 660 843 963 998 1025 1088 1096 1112 1134 1161 1346 1372 1385 1410 1414 1425 1435 1442 1448 1464 1513 2909 2942 2956 2994 3006 3009 3024 3065 3080", "structure_Å": "C1 0.00 0.00 2.59; H2 -0.55 -0.85 2.15; H3 1.07 -0.10 2.32; H4 -0.11 -0.04 3.68; N5 -0.59 1.23 2.05; C6 -0.53 2.32 2.82; C7 0.54 2.49 3.86; H8 1.29 1.70 3.80; H9 1.04 3.45 3.69; H10 0.12 2.51 4.88; N11 -1.43 3.31 2.65; C12 -1.23 4.60 3.34; H13 -0.27 5.04 3.04; H14 -2.02 5.29 3.03; H15 -1.28 4.48 4.43; Si16 -2.90 3.10 1.60; Cl17 -4.36 3.96 2.86; Cl18 -4.09 0.82 2.33; Si(s) -0.84 1.37 0.17; Co(s) -2.75 2.50 -0.50; Si(s) -2.73 4.84 -0.06; Si(s) -4.65 1.33 0.12"}}, "run_times": ["a search for a fragment's poses with the learned potential PET-MAD (126 atoms): 1,646 s on 16 vCPUs (AMD EPYC).", "a search for a step's saddles with the learned potential PET-MAD (126 atoms): 2,531 s on 16 vCPUs (AMD EPYC).", "rev-vdW-DF2 search for a saddle and its ends in our DFT code, with the learned potential PET-MAD choosing the steps, 2 runs (126 atoms): 520 to 914 s each on 16 vCPUs (AMD EPYC).", "rev-vdW-DF2 relaxation of a slab in our DFT code (108 atoms): 32 s on 16 vCPUs (AMD EPYC).", "rev-vdW-DF2 single point on a slab in our DFT code, with a search for lower electronic states, 3 runs (108 to 126 atoms): 19 to 301 s each on 16 vCPUs (AMD EPYC).", "r²SCAN+rVV10 single point on a slab in our DFT code, with a search for lower electronic states, 2 runs (108 to 126 atoms): 115 to 243 s each on 16 vCPUs (AMD EPYC).", "optB88-vdW single point on a slab in our DFT code, with a search for lower electronic states, 2 runs (108 to 126 atoms): 45 to 97 s each on 16 vCPUs (AMD EPYC).", "RPBE single point on a slab in our DFT code, with a search for lower electronic states, 2 runs (108 to 126 atoms): 34 to 151 s each on 16 vCPUs (AMD EPYC, Intel Xeon).", "searches for saddles and their ends with a learned potential, and not DFT (126 atoms): 12 s on one shared H100.", "rev-vdW-DF2 force constants of an adsorbate by finite differences in our DFT code, 3 runs (126 atoms): 786 to 2,993 s each on 16 vCPUs (AMD EPYC)."]}